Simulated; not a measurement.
{"formula": "CaB4S7", "space_group": "Pmn2_1", "property": "lattice thermal conductivity", "of": {"temperature_K": 600}, "method": {"name": "the phonons' Boltzmann equation with three-phonon, four-phonon and isotope scattering, and wave-like tunnelling between branches, on forces from r²SCAN", "program": "The DFT code, phono3py 4.13 and FourPhonon 1.3, with our own scripts for the force constants", "known_error": "In our test of r²SCAN near 300 K on 7 crystals with such strongly damped phonons, it was typically a factor of 1.4 from the measured value, and mostly too low."}, "notes": ["The crystal is taken as perfectly ordered, and any mixing of its elements on one kind of site, as in a solid solution, would usually lower the conductivity, and greatly if their masses differ widely.", "The conductivity is a mean over directions, for the perfect lattice as it is at 0 K, whether or not that survives to this temperature.", "The force constants were fitted to the forces in 70 randomly displaced supercells, with Born charges found by perturbation theory with r²SCAN.", "The strongest bonds set the cubic forces' share, which says little of a loosely held atom.", "The carriers' medians are weighted by the heat that each mode carries, and that of the free path needn't be the product of the other two. These medians follow whichever modes still carry the heat, so more scattering can raise them.", "Branches are counted from the lowest at each wavevector.", "The phonons' mesh has 243 wavevectors, and a listed mode's share of the heat is that of all its equivalent wavevectors together. The modes nearest Γ also stand for the longer waves that the mesh misses, so their shares, and those of the lowest frequencies, depend on the mesh. The four-phonon rates are sampled at random, so the lifetime and share of a mode that is scattered mostly that way can be far off.", "Tunnelling between branches is in the conductivity, and is left out of the shares of the heat and of the medians.", "An element's sites are numbered in the order in which the structure lists them.", "Wavevectors q are in the reciprocal axes of the conventional cell.", "The remaining notes are on the crystal's structure and ground state.", "The gap in r²SCAN is typically 20 to 30% too narrow, by our tests."], "caution": "Some of these results are doubtful; see the notes after them.", "structure": {"cell": {"a": 13.165, "b": 5.469, "c": 5.27}, "sites": [["Ca", "2a", 0, 0.1569, 0], ["B", "4b", 0.1228, 0.6694, 0.3721], ["B", "4b", 0.2475, 0.1744, 0.389], ["S", "2a", 0, 0.8238, 0.4878], ["S", "4b", 0.1232, 0.3328, 0.4668], ["S", "4b", 0.1255, 0.7124, 1.0106], ["S", "4b", 0.2402, 0.8385, 0.5111]], "relaxed_in": "r²SCAN", "starting_structure": "a calculated one from the Alexandria database"}, "values": {"conductivity_W_per_m_K": 1.6, "conductivity_by_axis_W_per_m_K": {"a": 1.1, "b": 1.7, "c": 2.0}, "isotopically_pure_conductivity_W_per_m_K": 1.6, "conductivity_in_100_nm_grains_W_per_m_K": 1.5, "conductivity_by_axis_within_one_100_nm_grain_W_per_m_K": {"a": 1.1, "b": 1.6, "c": 1.9}, "frequency_below_which_heat_is_carried_in_100_nm_grains_cm-1": {"50%": 230, "90%": 373}, "percent_of_heat_by_the_lowest_three_branches_in_100_nm_grains": 26, "lattice_thermal_diffusivity_mm2_per_s": 0.67, "isochoric_heat_capacity_MJ_per_m3_K": 2.39, "heat_carriers": {"median_free_path_nm": 2.3, "median_speed_km_per_s": 2.3, "median_lifetime_ps": 1.1, "percent_of_heat_capacity_that_carries_half_the_heat": 4.1}, "frequency_below_which_heat_is_carried_cm-1": {"50%": 207, "90%": 365}, "percent_of_heat_by_frequency_cm-1": {"0 to 50": 25, "50 to 100": 11, "100 to 150": 9, "150 to 200": 5, "200 to 250": 6, "250 to 300": 11, "300 to 350": 20, "350 to 400": 7, "400 to 450": 3, "over 450": 3}, "percent_of_heat_by_branch": {"1": 14, "2": 13, "3": 5, "4": 1, "5": 2, "6": 1, "7 to 72": 64}, "modes_that_carry_the_most_heat": [{"branch": 2, "at": "q = (0, 0, 1/9)", "equivalent_wavevectors": 2, "frequency_cm-1": 28, "speed_km_per_s": 3.8, "lifetime_ps": 16, "percent_of_heat": 3.4}, {"branch": 1, "at": "q = (1/3, 0, 0)", "equivalent_wavevectors": 2, "frequency_cm-1": 33, "speed_km_per_s": 3.8, "lifetime_ps": 11, "percent_of_heat": 3.1}, {"branch": 2, "at": "q = (0, 1/9, 0)", "equivalent_wavevectors": 2, "frequency_cm-1": 27, "speed_km_per_s": 3.9, "lifetime_ps": 14, "percent_of_heat": 2.8}, {"branch": 2, "at": "q = (1/3, 1/9, 0)", "equivalent_wavevectors": 4, "frequency_cm-1": 45, "speed_km_per_s": 3.6, "lifetime_ps": 6.8, "percent_of_heat": 2.6}, {"branch": 1, "at": "q = (0, 1/9, 1/9)", "equivalent_wavevectors": 4, "frequency_cm-1": 37, "speed_km_per_s": 3.7, "lifetime_ps": 5.5, "percent_of_heat": 1.9}, {"branch": 3, "at": "q = (0, 0, 1/9)", "equivalent_wavevectors": 2, "frequency_cm-1": 53, "speed_km_per_s": 7.1, "lifetime_ps": 2.2, "percent_of_heat": 1.6}, {"branch": 1, "at": "q = (0, 0, 1/9)", "equivalent_wavevectors": 2, "frequency_cm-1": 27, "speed_km_per_s": 3.8, "lifetime_ps": 7.3, "percent_of_heat": 1.5}, {"branch": 1, "at": "q = (0, 1/9, 0)", "equivalent_wavevectors": 2, "frequency_cm-1": 25, "speed_km_per_s": 3.6, "lifetime_ps": 8.0, "percent_of_heat": 1.4}], "heat_capacity_weighted_anharmonic_linewidth_percent_of_frequency": 5.2, "that_linewidth_without_four_phonon_scattering_percent": 3.4, "cubic_forces_at_classical_thermal_displacements_percent_of_harmonic": 18, "four_phonon_percent_of_heat_carrying_phonons_scattering": 19, "tunnelling_percent_of_conductivity": 33}, "ground_state": {"method": "r²SCAN", "program": "dft", "energy_above_hull_meV_per_atom": 43, "magnetic_order": "none"}, "notes_on_the_results": {"notes": ["The conductivity would be 23% higher without four-phonon scattering, and unchanged in the relaxation-time approximation.", "Our own correction for the longest sound waves, which phono3py's mesh samples poorly, gives 7% of the conductivity.", "The grains' walls are taken to scatter every phonon. The conductivity in grains includes 0.54 W/(m K) of tunnelling, which was calculated again with the walls' scattering added to the modes' widths. The values by axis within one grain include tunnelling.", "Tunnelling isn't calculated again for the mean values without four-phonon scattering and with one isotope of each element, but is held at 0.54 W/(m K).", "By the fitted force constants, the lowest optical mode at Γ is 60 cm⁻¹, moving the atoms mostly along c, with 95% of its kinetic energy on Ca; and the lowest mode of the waves that double the cell, at q = (1/2, 0, 0), is 47 cm⁻¹, with 62% of its kinetic energy on S (20% on S2 and 19% on S3), 26% on Ca and 11% on B. A mode can be low because its atoms are heavy, so these shares needn't show which atom is held most loosely.", "At 600 K its phonons are strongly damped. Heat then also shifts their frequencies, which is left out, and can change the value by a third or more.", "A separate calculation of its harmonic spectrum, by frozen waves, found no imaginary mode at its own wavevectors."]}, "run_times": {"this_property": ["Drawing of randomly displaced supercells: 2 s on 4 vCPUs (AMD EPYC).", "r²SCAN single point, 74 runs: from 6 s (120 atoms, 3 k-points) to 92 s (120 atoms, 20 k-points) on 16 vCPUs, summing to 33 min.", "r²SCAN DFPT permittivity and Born charges with their ground state (24 atoms, 36 k-points, further k-points of its own for the field's response): 22 s on 16 vCPUs (AMD EPYC).", "phono3py and FourPhonon, phonon Boltzmann transport with three-phonon scattering and randomly sampled four-phonon processes, after a fit of force constants to given forces (24 atoms, 243 three-phonon q-points): 7.4 min on 16 vCPUs (AMD EPYC).", "Together these used 11 vCPU-hours."]}}